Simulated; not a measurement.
{"formula": "Ti5Si", "space_group": "R32", "property": "electric field gradients and quadrupole couplings", "method": {"name": "r²SCAN", "program": "dft", "known_error": "In our tests on 74 crystals, 83 quadrupole couplings of various elements lay typically 10% from the measured ones, and within 25% four times in five, though small ones can be far off."}, "notes": ["The gradients are for atoms at rest. Vzz is the tensor's principal value of largest size. A coupling is the size of eQVzz/h, for the isotope's tabulated quadrupole moment Q (Stone, IAEA, INDC(NDS)-0833, 2021). A site's number counts its element's sites in the structure's order."], "caution": "Some of these results are doubtful; see the notes after them.", "structure": {"cell": {"a": 5.033, "c": 13.266}, "sites": [["Ti", "6c", 0, 0, 0.1511], ["Ti", "9d", 0.6038, 0, 0], ["Si", "3b", 0, 0, 0.5]], "relaxed_in": "r²SCAN", "starting_structure": "a calculated one from the Materials Project"}, "values": {"sites": {"Ti1": {"Vzz_1e21_V_per_m2": 1.01, "asymmetry": 0.0, "Vzz_axis": "along c", "isotope": "49Ti", "quadrupole_coupling_size_MHz": 6.02, "highest_NQR_line_MHz": 1.29}, "Ti2": {"Vzz_1e21_V_per_m2": -4.42, "asymmetry": 0.7, "Vzz_axis": "at 34° to its shortest bond (to Ti)", "isotope": "49Ti", "quadrupole_coupling_size_MHz": 26.4, "highest_NQR_line_MHz": 5.36}, "Si": {"Vzz_1e21_V_per_m2": -3.17, "asymmetry": 0.0}}}, "ground_state": {"method": "r²SCAN", "program": "dft", "energy_above_hull_meV_per_atom": 53, "magnetic_order": "none"}, "notes_on_the_results": {"notes": ["At Si, a coarser mesh of k-points may change the gradient by up to a quarter, or by 0.04 × 10²¹ V/m² where it is small."]}, "run_times": {"this_property": ["r²SCAN single point with electric field gradients (6 atoms, 16×16×16 k-mesh): 14 s on 16 vCPUs (AMD EPYC).", "r²SCAN single point with electric field gradients (6 atoms, 2,000 k-points): 14 s on 4 vCPUs (AMD EPYC).", "Together these used 4.7 vCPU-minutes."]}}